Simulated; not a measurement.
{"formula": "LiAcUO5", "space_group": "C2/c", "property": "Bader charges", "method": {"name": "r²SCAN, with Bader's analysis of the density", "program": "our DFT code", "known_error": "In our tests on over 100 crystals, our DFT code's and VASP's mean charges of an element differed by 0.01 e in the median, and by about 0.3 e at most, in perchlorates, where our DFT code's match a calculation with all the electrons."}, "notes": ["A Bader charge is not an oxidation state: in a salt it's usually smaller, and in an alloy it also counts how the atoms share the space.", "Our own script averages the atoms' charges, and gives any maximum of the density on a bond between two like atoms of a non-metal or metalloid to those atoms.", "The values leave out spin–orbit coupling.", "The remaining notes are on the crystal's structure and ground state.", "Where empty 5f levels set the gap, that in r²SCAN can be far narrower than a hybrid functional's, and we haven't tested it against measurement.", "With spin–orbit coupling a gap in r²SCAN is usually too narrow, so it needn't be nearer the real one than the gap without."], "values": {"mean_charges_e": {"Li": 0.9, "Ac": 2.34, "U": 2.96, "O": -1.24}, "mean_basin_volumes_Å3": {"Li": 3.2, "Ac": 22.8, "U": 14.1, "O": 16.0}}, "structure": {"cell": {"a": 6.773, "b": 9.705, "c": 7.72, "beta": 108.43}, "sites": [["Li", "4e", 0, 0.3116, 0.25], ["Ac", "4e", 0, 0.6512, 0.25], ["U", "4a", 0, 0, 0], ["O", "4e", 0, 0.9054, 0.25], ["O", "8f", 0.1089, 0.1873, 0.1065], ["O", "8f", 0.1909, 0.4467, 0.4362]], "relaxed_in": "r²SCAN", "starting_structure": "a calculated one from the Alexandria database"}, "ground_state": {"method": "r²SCAN", "program": "our DFT code", "energy_above_hull_meV_per_atom": 27, "magnetic_order": "none"}, "run_times": {"this_property": ["Our DFT code, r²SCAN single point with Bader charges (16 atoms, 160 k-points): 36 s on 16 vCPUs (Intel Xeon)."]}}